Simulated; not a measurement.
{"film": "amorphous In–Ga–Zn oxide (In:Ga:Zn = 2:2:1)", "defect": "one added H", "method": "Plane-wave PAW DFT in VASP 6.6.1, with the potentials In_d, Ga_d_GW, Zn, O and H, at 450 eV, in a periodic amorphous cell of about 72 metal atoms, made self-consistent at the one k-point (¼, ¼, ¼). Each run begins with a rough one in PBEsol, which in a charged cell gives a BRMIX warning, as it starts from neutral atoms. Every run is a single point at a structure that r²SCAN relaxed in our DFT code, in a cell that a learned potential had quenched. A defect's structure is a minimum from a search about one site. It needn't be the lowest there, nor its charge the stable one. The cell has one defect for about 100 O, and a uniform background cancels any charge. Its O are matched to the perfect film's by the least movement, which also names any vacant site, and a distance from the defect is from the nearest of that site and its H. r²SCAN and LAK are meta-GGAs, and HSE06 is a screened hybrid. A shift is a core electron's binding energy, as XPS sees it, less its element's mean in the perfect cell. An initial-state shift has no hole, and is that of the depth of r²SCAN's 1s level, for the metals too. A shift with the hole comes from the cost in total energy of taking an electron from one atom's O 1s, In 3d, Ga 2p or Zn 2p shell and out of the cell, while the valence electrons relax, without spin, and the atoms and the other core electrons are held. That cost less the 1s level's depth is set against its mean over eight O, or two atoms of that metal, drawn at random from the perfect cell, and the difference is added to the initial-state shift. A defect's cell is aligned with the perfect one on the levels of the half of the atoms that lie furthest from the defect. The atoms described are any hydroxyl's O, the nearest metal to any H on metal and, where electrons are trapped, the nearby metal or pair of metals whose spheres gain most s electrons in r²SCAN. Beside an H, those must also match the metals that hold the electrons in our DFT code. If that leaves no O or no metal, the most changed one is added, which is that within 4 Å whose 1s level the defect moves most, up or down. In, Ga and Zn count as bonded to O within 2.65, 2.35 and 2.5 Å, and to H within 2.45, 2.2 and 2.25, and H to O within 1.3.", "film's_making": "The film is modelled by 8 cubic, periodic and stoichiometric cells of 168 atoms, with no surface and no hydrogen of their own. A learned potential cooled each from a melt, at 10 K/ps from 1,900 to 700 K, at no pressure. r²SCAN relaxed the cells to zero pressure, though a cube keeps a shear stress of about 1 GPa, and aged them: it put a vacancy (neutral, and +2) or a proton at each O, or a hydride beside each metal atom, relaxed, undid that and relaxed again, and kept any form that was over 0.04 eV lower with no O–O or metal–metal bond. A wider search can still find lower ones. A sputtered or ALD film isn't made so, and its structure may differ.", "known_errors": "An initial-state shift can have the wrong sign beside a defect: in our first 450 or so defects, r²SCAN's hole added 0.4 to 1.0 eV at a hydroxyl, and took 0.3 to 1.0 eV from a metal with trapped electrons, 0.2 ± 0.1 from a hydride's metal and 0.1 ± 0.2 from an O beside a vacancy. Beside a charged defect that was alone, with no free carriers, the shifts would be roughly 0.2 eV higher for each positive charge and lower for each negative one, which can be 100% of them, and that isn't added. The few drawn atoms leave the zero of the shifts with a hole unsure by about 0.04 eV, or 8% of a shift of 0.5 eV. In five defects' cells, a cutoff of 600 eV or four k-points moved r²SCAN's shifts by at most 0.01 eV, or 2% of their mean size. Between gases, such shifts were within about 5% of those of PySCF with all electrons, though each metal had only two or three gases. No larger cell was tried, and no second code has repeated a film.", "lab_check": "Against hydroxyls' measured O 1s shifts in eight crystalline hydroxides and oxyhydroxides, r²SCAN's were 14% (0.16 eV) off on average, mostly too small, which passes our bar of 25%. LAK's and HSE06's were 12% off. In amorphous InGaZnO₄, ZnGa₂O₄ and ZnAl₂O₄, seven separations of O 1s from a metal's line, less the same in that metal's own oxide, were 92% (0.23 eV) off in r²SCAN, which misses that bar, though the sources themselves scatter by 0.1 to 0.3 eV. The shifts of metal–metal bonds in GaSe and InSe had the right sign and were 33% too small, but are too few for a test. No shift at a vacancy or a hydride was checked.", "series": "XPS shifts: added H atoms in amorphous In–Ga–Zn oxide (In:Ga:Zn = 2:2:1)", "cell": {"name": "cell 1, site 134", "atoms_with_no_defect": "In28 Ga28 Zn14 O98", "side_Å": 12.92, "film's_density_g/cm³": 5.88}, "charge": "−1", "hydrogen_is": "a hydroxyl", "atoms_within_4_Å_of_the_defect_or_described_below,_by_their_numbers_in_this_cell,_xyz_in_Å": "H 168: 0.00 0.00 0.00; O 115: -0.75 0.54 0.35; O 79: 1.06 -1.27 -0.65; O 134: 1.64 0.89 1.44; In 19: 1.80 -1.30 1.34; In 6: -2.19 -0.56 1.36; In 7: -0.86 1.70 -1.96; Ga 34: -0.14 -2.60 -1.03; In 3: -0.13 2.05 1.91; O 85: -1.93 -2.13 -0.53; O 142: -1.11 -0.29 -2.74; O 152: 0.55 2.99 -1.00; O 82: 0.19 -1.90 2.62; O 146: 3.11 1.10 -1.21; In 2: 2.41 2.61 0.12; In 18: 3.03 -1.18 -1.65; O 153: -3.58 0.82 0.58; O 93: 0.96 1.43 -3.31; O 83: -2.20 1.09 2.88; O 127: -1.57 3.38 1.17; O 136: 3.77 -1.10 0.39; In 10: -3.03 2.77 -0.37", "about_this_form": ["In r²SCAN this form's highest filled level lies over the conduction edge or within 0.3 eV of it, so in a larger cell the band may take its electrons.", "Its H is bonded as at charge +1, and metals nearby trap the two further electrons. Except in Ga-rich films with no In, such forms nearly always lie over their site's form at +1 in HSE06, even with the Fermi level at the conduction edge."], "atoms": [{"line": "O 1s of atom 115", "is": "a hydroxyl's O", "neighbours_(and_how_many_O_each_metal_has)": "In at 2.08 Å (5 O), In at 2.26 Å (6 O), In at 2.59 Å (5 O); H at 0.986 Å", "from_the_defect_Å": 0.99, "in_the_perfect_film": "In at 2.01 Å (4 O), In at 2.10 Å (5 O), In at 2.13 Å (5 O)", "moved_from_there_Å": 0.32, "initial-state_shift_in_r²SCAN_eV": 0.63, "of_which_the_change_from_the_perfect_film_eV": 0.92, "shift_with_the_hole_eV": {"r²SCAN": 0.97, "LAK": 1.06, "HSE06": 0.93}}, {"line": "In 3d of atom 7", "is": "a metal with a share of the trapped electrons", "neighbours": "O at 2.15, 2.15, 2.28, 2.40 and 2.59 Å; nearest metal In at 2.90 Å", "from_the_defect_Å": 2.73, "in_the_perfect_film": "O at 2.07, 2.09, 2.10, 2.18 and 2.25 Å; nearest metal In at 3.18 Å", "moved_from_there_Å": 1.46, "s_electrons_gained_in_r²SCAN": 0.16, "initial-state_shift_in_r²SCAN_eV": -0.01, "of_which_the_change_from_the_perfect_film_eV": -0.07, "shift_with_the_hole_eV": {"r²SCAN": -0.88, "LAK": -0.94, "HSE06": -1.06}}, {"line": "In 3d of atom 10", "is": "a metal with a share of the trapped electrons", "neighbours": "O at 2.15, 2.21, 2.23, 2.24 and 2.30 Å; nearest metal In at 2.90 Å", "from_the_defect_Å": 4.12, "in_the_perfect_film": "O at 2.12, 2.13, 2.13, 2.15 and 2.18 Å; nearest metal Ga at 3.04 Å", "moved_from_there_Å": 0.29, "s_electrons_gained_in_r²SCAN": 0.07, "initial-state_shift_in_r²SCAN_eV": 0.11, "of_which_the_change_from_the_perfect_film_eV": -0.27, "shift_with_the_hole_eV": {"r²SCAN": -0.54, "LAK": -0.61, "HSE06": -0.69}}], "other_atoms_within_4_Å": {"columns": "the atom (and its neighbours), its distance from the defect in Å, its initial-state shift in r²SCAN, and the change in that from the perfect film, in eV", "rows": ["O 79 (In2Ga, was In3Ga) 1.78 0.35 -0.58", "O 134 (In3Zn) 2.35 -0.30 0.12", "In 19 (6 O) 2.59 0.10 -0.22", "In 6 (5 O, was 4 O) 2.64 0.59 0.19", "Ga 34 (4 O) 2.80 0.29 -0.17", "In 3 (6 O, was 5 O) 2.81 -0.35 0.19", "O 85 (In3Ga, was In2Ga) 2.92 0.60 0.09", "O 142 (In3) 2.97 -0.27 -0.04", "O 152 (In2Ga) 3.20 -0.55 -0.18", "O 82 (InGaZn) 3.25 0.35 0.11", "O 146 (In2GaZn) 3.52 0.22 0.08", "In 2 (6 O) 3.55 -0.29 0.00", "In 18 (6 O) 3.65 0.10 -0.04", "O 153 (In2Ga) 3.72 0.25 -0.03", "O 93 (In3Ga) 3.73 0.01 0.22", "O 83 (In3Ga, was In2Ga) 3.78 0.21 -0.02", "O 127 (In2Ga) 3.91 -0.31 -0.12", "O 136 (In2GaZn) 3.95 0.35 0.03"]}, "initial-state_shifts_in_r²SCAN_of_the_cell's_97_O_other_than_a_hydroxyl's": {"mean_change_from_the_perfect_film_of_the_12_within_4_Å_eV": -0.03, "greatest_eV": {"here": 0.69, "at_the_same_sites_in_the_perfect_film": 1.0}, "number_over_+0.8_eV": {"here": 0, "at_the_same_sites_in_the_perfect_film": 2}}, "rough_addition_to_the_shifts_beside_the_defect_if_it_were_alone,_with_no_background_or_free_carriers,_as_a_point_charge_in_the_film's_calculated_static_permittivity_eV": -0.21, "mean_seconds_for_one_hole_on_16_vCPUs,_with_the_last_two_starting_from_r²SCAN's_orbitals": {"the start in PBEsol": 291, "r²SCAN": 522, "LAK": 682, "HSE06": 3316}, "run_times": ["r²SCAN ground state, with core levels and field gradients, in VASP, 2 runs (168 to 169 atoms): 639 to 822 s each on 16 vCPUs (AMD EPYC, Intel Xeon).", "single points with a core hole in r²SCAN, then LAK, then HSE06, in VASP, 3 runs (169 atoms): 3,133 to 7,160 s each on 16 vCPUs (AMD EPYC).", "LAK ground state, with core levels and field gradients, in VASP (169 atoms): 922 s on 16 vCPUs (AMD EPYC).", "HSE06 ground state, with core levels and field gradients, in VASP (169 atoms): 2,828 s on 16 vCPUs (Intel Xeon)."]}